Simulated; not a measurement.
{"fragment": "HF", "formula": "HF", "face": "Cu(111)", "about": "Part of a network of reactions for the thermal atomic layer deposition of Cu on itself. The slab was cut from the crystal at rev-vdW-DF2's lattice (a = 3.608 Å), and is 6.2 Å thick, with its lowest 50% of atoms held. In rev-vdW-DF2's tests of this slab with Cl, CO and an adatom, a finer k-mesh than the energies' moved an energy of adsorption by up to 0.02 eV (1.4%), a wider cell (where the site was the same) by 0.03 eV (2.2%), and more held layers by 0.04 eV (3.0%), where the percentages are of those energies' mean size.", "method": "Plane-wave PAW DFT. rev-vdW-DF2 made the structures and vibrations, from starts that learned potentials proposed, and r²SCAN+rVV10, optB88-vdW and RPBE are single points on those structures. optB88-vdW is close kin to rev-vdW-DF2, so their agreement shows little, and RPBE has no dispersion, so it binds large fragments too weakly. A star marks what is adsorbed. Each fragment is alone in its cell on a clean face, where a film that grows is crowded and rough. Energies are electronic, with no zero-point energy unless they say so. The slab is Cu64, with its lowest 32 atoms held, in a cell of 0.90 nm² by 22.5 Å, with a dipole correction. Its k-mesh is 2×2 shifted for structures and 4×4 shifted for energies, which are extrapolated from a Gaussian smearing of 0.2 eV. Each energy had a search for lower electronic states. rev-vdW-DF2's also tested for a magnet, and the other methods have spin only where it found one. Free molecules and solids were relaxed in rev-vdW-DF2 too, in cells and meshes of their own, and each method has one cutoff for them and the slab. Atoms count as bonded within 1.22 times the sum of their covalent radii plus 0.1 Å, and hollows of different stacking aren't told apart. Wavenumbers are with the slab held still, so by the reduced mass the stretch of a bond to one of its atoms is too low, by up to about half where that atom is much the lighter.", "search": "The learned potential PET-MAD relaxed 32 starts, which were made by docking it at random sites. It then tried 16 changes to the lowest. Another learned potential relaxed 48 more starts. DFT relaxed 3 of the proposed structures.", "known_errors": ["Against 9 binding energies of H, O and small molecules on Ru, Rh and Ir, derived from measurements, the mean absolute error was 0.33 eV (29% of the mean size) in rev-vdW-DF2, 0.49 (43%) in r²SCAN+rVV10, 0.33 (29%) in optB88-vdW and 0.29 (25%) in RPBE. In rev-vdW-DF2, all of them were too strong. RPBE's error is mostly that of NH₃ and two alkanes, which it binds too weakly or not at all. In rev-vdW-DF2, 7 differences between them of over 0.2 eV (0.61 on average) were 25% off, and 100% had the right sign. So rev-vdW-DF2 missed our pass mark (0.2 eV and 25%, with differences under 50% off and 85% right in sign). Trends between faces are barely tested. No measured case had a halogen, a precursor or a large ligand, or was on Mo or a compound.", "A random 75 early fragments were searched again, about three times as hard and from another seed. In rev-vdW-DF2 that found a state over 0.1 eV lower (3% of a mean formation energy) in 6 of them, by at most 0.8 eV. The larger ones among them had had about 50 to 65 starts on PET-MAD, where later ones have 112."], "adsorption_energy_eV": {"reaction": "HF(g) → HF*", "rev-vdW-DF2": -0.15, "r²SCAN+rVV10": -0.2, "optB88-vdW": -0.17, "RPBE": -0.02, "range": "0.18 eV, 133% of their mean size (0.05 eV without RPBE)", "signs": "too near zero to tell"}, "desorption": {"about": "Whole, by detailed balance with an ideal gas, assuming that every collision sticks with no barrier, on 15 sites a nm². It may react sooner. The adsorbate's atoms vibrate harmonically on a rigid slab, with imaginary modes and those under 50 cm⁻¹ raised to that, which understates the entropy of what is loosely bound.", "°C": [200, 300, 400], "rev-vdW-DF2_zero_point_change_on_adsorbing_eV": 0.01, "free_energy_of_adsorption_at_10_Pa_eV": {"rev-vdW-DF2": [0.72, 0.9, 1.07], "r²SCAN+rVV10": [0.67, 0.84, 1.01], "optB88-vdW": [0.7, 0.88, 1.05]}, "log10_rate_constant_per_s": {"rev-vdW-DF2": [11.9, 12.1, 12.2], "r²SCAN+rVV10": [11.4, 11.6, 11.8], "optB88-vdW": [11.7, 11.9, 12.0], "range": [0.5, 0.5, 0.4]}, "unbound_at_this_structure_or_too_weakly_bound_for_a_rate_in": ["RPBE"]}, "in_rev-vdW-DF2": {"bonded": "no bond to the slab", "bonds_to_the_slab_Å": "none, and the nearest contact is 2.60 Å", "own_bonds_Å": {"F1–H2": 0.95}, "bader_charge_e": -0.08, "bader_charges_e": {"F1": -0.72, "H2": 0.63}, "work_function_eV": {"clean": 5.02, "with_it": 5.72}, "largest_move_of_a_slab_atom_Å": 0.02, "wavenumbers_cm-1": "21 25 78 178 188 3587", "structure_Å": "F1 0.00 0.00 3.10; H2 0.02 -0.04 2.15"}, "run_times": ["a search for a fragment's poses with the learned potential PET-MAD (66 atoms): 140 s on 16 vCPUs (Intel Xeon).", "relaxations with a learned potential, and not DFT (66 atoms): 6 s on one shared H100.", "rev-vdW-DF2 relaxation of a slab, 4 runs (64 to 66 atoms): 33 to 546 s each on 16 vCPUs (AMD EPYC, Intel Xeon).", "rev-vdW-DF2 single point on a slab, with a search for lower electronic states, 3 runs (64 to 66 atoms): 61 to 339 s each on 16 vCPUs (AMD EPYC, Intel Xeon).", "r²SCAN+rVV10 single point on a slab, with a search for lower electronic states, 2 runs (64 to 66 atoms): 156 to 454 s each on 16 vCPUs (AMD EPYC, Intel Xeon).", "optB88-vdW single point on a slab, with a search for lower electronic states, 2 runs (64 to 66 atoms): 51 to 124 s each on 16 vCPUs (AMD EPYC, Intel Xeon).", "RPBE single point on a slab, with a search for lower electronic states, 2 runs (64 to 66 atoms): 42 to 54 s each on 16 vCPUs (AMD EPYC).", "rev-vdW-DF2 force constants of an adsorbate by finite differences in the DFT code (66 atoms): 525 s on 16 vCPUs (Intel Xeon)."]}